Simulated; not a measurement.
{"material": "amorphous SiO₂/largely crystalline HfO₂ with an oxide layer of 75% Ge and 25% Ti", "family": "dipole layers between amorphous silica and largely crystalline hafnia", "design": {"dopant": "Ge", "codopant": "Ti", "share": 25}, "added_cations_1e14_per_cm2": {"Ge": 5.44, "Ti": 1.81}, "method": "Learned potentials made this structure. NEP89 quenched the two films, and PET-MAD relaxed them, and then, with every mass set to 25 u, melted the middle of the stack at 5000 K, held it at 3200 K for 4.5 ps, cooled it to 1400 K in 9 ps and then to 100 K, and relaxed it. r²SCAN at 500 eV (PAW, Γ point, dipole correction) then relaxed it for up to 12 steps, towards 0.12 eV/Å. Atoms tagged 0 stayed where the potentials put them, and those tagged 2 moved as one body. The undoped stacks' and crystalline oxides' values were calculated beforehand in the DFT code, with the same PAW files. A threshold shift is the vacuum step of a blank, which is the same stack with a layer of HfO₂, less this stack's.", "check_against_measurements": "This method missed its check: for six elements, differences between mean shifts were 0.32 V off, where 0.25 was allowed and predicting no change gives 0.44. That supports a large change's direction, and not its size. The other quantities are unchecked. No measured shift was compared for Ge. Measured with Ti alone, in other stacks: about +0.25 V for 1 nm of its oxide (Maeng et al., Applied Physics Letters 96, 082905, 2010).", "limits": "There is no silicon channel, gate metal or fixed charge, and the layer was put at the interface by hand. The potentials have no explicit long-range electrostatics. PET-MAD's energies favour large dipoles more than r²SCAN's do, so it probably exaggerates differences between layers. The slab's free faces can set its gap. The melt's height is fixed by an assumed volume for each oxide, which the added thickness mostly repeats.", "note": "This is one small glass. Its step scatters from glass to glass by 0.6 to 1.2 V, depending on the layer, so only the mean of many is a prediction. A state's shares are as the DFT code divides it among the atoms, and another division would give other shares.", "zero_of_the_shifts": "The blank only adds HfO₂ to HfO₂, which should shift nothing, yet its vacuum step lies 0.26 ± 0.05 V from that of the stack with no layer, for an unknown cause. So the zero of these shifts is unsure by about that much, and those from the blank were mostly more negative than the measured ones. This layer's mean shift is negative from the blank and positive from the stack with no layer, so the calculation doesn't show which way it moves a threshold.", "threshold_shift_of_all_cells_V": {"mean": -0.03, "standard_error": 0.064, "cells": 124, "mean_from_the_stack_with_no_layer": 0.237}, "r2SCAN": {"vacuum_step_hafnia_less_silica_eV": -1.466, "slab_gap_eV": 3.089, "highest_filled_state_shares": {"O": 0.96, "Si": 0.04, "Hf": 0.0, "Ti": 0.0, "Ge": 0.0}, "lowest_empty_state_shares": {"O": 0.21, "Si": 0.0, "Hf": 0.04, "Ti": 0.74, "Ge": 0.0}, "threshold_shift_V": 0.516, "largest_force_left_eV_per_angstrom": 0.149, "dopants": {"Ge": {"effective_coordination_number": 4.2, "oxygen_bond_angstrom": 1.779, "share_of_its_oxygens_on_Si": 0.05, "share_of_its_oxygens_on_Hf": 0.75}, "Ti": {"effective_coordination_number": 4.78, "oxygen_bond_angstrom": 1.895, "share_of_its_oxygens_on_Si": 0.0, "share_of_its_oxygens_on_Hf": 1.0}}, "Si_O_Si_bridges": 46, "oxygens_on_one_Si": 4, "O_O_bonds": 0}, "structure_from_the_learned_potentials": {"cell_angstrom": [10.5, 10.5, 29.0], "elements": "O O O O Si O O Si O O O Si O O Si O O Si O O O O O O O O O O Si O Si O Si O O Si O Si O O O O Si O Si O O Si O O Si Si Si O O Si O O O O O Si Si O Si Si O Si Si Si O O O O O O O O O O Hf Hf Hf Hf Hf O Hf O O Hf Hf O O O O O O O O Hf O O O Hf Hf O Hf O O Hf Hf O Hf O O Hf O O O O O O Hf O O Hf Hf Hf O O Hf Hf Hf O Hf O O O O O O O O O Ti O Ge Ge Ge O O Ge Ge O O O O O O O O Ti O Ge O O O O", "tags": "010000101011000010001100101101100111011101101010101010001111111000110110212121212221211122121222221122121221111222212111122112112111222211111221111111111111111111111111", "positions_angstrom": [[1.927, 1.31, 7.66], [8.179, 8.87, 12.155], [3.949, 4.829, 5.889], [0.362, 1.265, 5.539], [1.901, 1.433, 6.027], [4.692, 8.739, 5.405], [7.21, 6.422, 12.392], [2.369, 4.428, 6.019], [2.757, 3.259, 10.646], [0.579, 6.617, 7.463], [3.339, 8.269, 12.518], [6.046, 5.43, 11.84], [9.398, 4.539, 7.24], [5.057, 4.369, 8.09], [8.849, 8.543, 6.085], [2.846, 0.21, 5.513], [1.081, 9.509, 12.44], [0.757, 1.27, 8.777], [10.086, 7.746, 5.363], [2.122, 8.178, 5.884], [9.596, 0.601, 11.763], [9.848, 6.736, 11.953], [7.41, 8.107, 5.452], [7.438, 3.297, 8.465], [5.557, 2.551, 10.059], [5.612, 6.641, 6.698], [4.468, 8.213, 9.87], [2.181, 6.884, 10.725], [5.364, 5.053, 6.659], [1.597, 1.536, 12.146], [3.084, 2.164, 11.848], [6.166, 9.104, 7.523], [8.04, 3.655, 6.988], [0.962, 4.873, 11.718], [0.402, 5.146, 9.582], [9.091, 8.224, 9.255], [9.86, 1.13, 7.972], [0.694, 0.311, 11.573], [3.637, 2.927, 13.12], [0.507, 2.682, 9.623], [2.357, 2.89, 5.466], [8.693, 9.739, 9.742], [8.342, 7.31, 11.681], [6.804, 4.389, 6.178], [1.235, 3.837, 10.519], [1.598, 4.3, 7.474], [4.144, 0.993, 11.429], [5.981, 8.136, 6.215], [6.93, 0.602, 11.339], [1.528, 5.65, 5.264], [5.536, 1.035, 10.586], [9.491, 1.085, 6.385], [6.104, 3.806, 9.242], [8.904, 10.156, 5.933], [3.611, 9.394, 7.711], [0.962, 7.053, 5.946], [6.974, 2.227, 15.385], [0.024, 7.688, 9.784], [8.034, 7.27, 10.063], [1.022, 0.18, 9.956], [6.465, 4.907, 10.356], [8.312, 10.224, 11.254], [3.662, 7.43, 11.136], [8.875, 8.168, 7.659], [4.966, 9.235, 8.602], [0.256, 5.11, 7.978], [4.644, 6.223, 11.63], [0.58, 6.448, 10.859], [3.306, 9.262, 6.111], [2.13, 8.822, 13.486], [5.388, 0.098, 9.309], [8.444, 2.309, 6.165], [2.557, 6.717, 23.674], [0.504, 1.331, 18.497], [2.553, 1.468, 23.677], [6.066, 8.164, 19.863], [6.055, 9.157, 23.732], [6.213, 6.668, 15.59], [4.302, 1.508, 21.722], [3.744, 7.422, 16.031], [9.556, 5.346, 22.202], [4.305, 2.761, 23.306], [0.806, 8.009, 23.304], [0.681, 2.693, 19.915], [7.804, 8.01, 23.304], [5.177, 1.079, 14.208], [0.678, 9.693, 18.964], [9.501, 0.124, 20.077], [7.804, 1.51, 21.722], [0.806, 2.76, 23.305], [8.528, 2.762, 16.478], [2.556, 9.158, 23.736], [7.594, 8.758, 17.977], [0.807, 4.231, 21.916], [0.801, 1.509, 21.72], [2.556, 3.909, 23.734], [9.554, 6.714, 23.674], [7.802, 6.76, 21.719], [2.852, 5.048, 16.804], [1.494, 1.467, 16.716], [6.054, 6.717, 23.674], [9.556, 3.906, 23.727], [5.452, 4.276, 16.456], [2.558, 0.096, 22.207], [3.666, 9.312, 16.304], [6.055, 1.468, 23.677], [6.055, 5.346, 22.203], [7.711, 3.169, 18.311], [0.688, 6.773, 17.291], [8.111, 1.536, 19.63], [3.124, 4.279, 18.623], [7.805, 9.483, 21.916], [6.055, 0.097, 22.207], [9.556, 9.154, 23.728], [6.056, 3.908, 23.731], [0.699, 6.461, 19.278], [4.303, 6.758, 21.717], [9.326, 2.929, 20.264], [2.675, 3.028, 20.411], [2.045, 8.125, 19.432], [10.232, 9.584, 17.126], [4.305, 4.231, 21.917], [4.305, 8.008, 23.304], [1.029, 4.316, 18.766], [0.759, 5.159, 14.932], [7.806, 2.761, 23.305], [6.267, 4.535, 18.45], [8.003, 7.114, 19.615], [4.305, 9.481, 21.918], [2.558, 0.32, 20.06], [5.153, 3.218, 14.328], [4.014, 7.376, 19.66], [9.557, 0.096, 22.205], [0.809, 9.482, 21.918], [2.556, 5.346, 22.204], [7.805, 4.233, 21.915], [6.409, 5.561, 20.119], [8.083, 0.858, 17.632], [9.459, 5.716, 20.074], [4.286, 8.957, 18.369], [7.654, 6.082, 17.864], [9.556, 1.464, 23.677], [0.804, 6.757, 21.72], [2.392, 2.714, 15.417], [5.993, 9.555, 18.639], [8.408, 4.571, 15.763], [4.603, 5.882, 16.122], [7.82, 6.174, 16.062], [2.296, 4.426, 15.236], [2.82, 9.817, 14.572], [2.675, 5.751, 20.026], [8.561, 9.806, 16.902], [0.37, 6.786, 15.569], [5.475, 10.301, 16.676], [9.127, 7.212, 15.487], [9.875, 8.094, 19.412], [6.106, 0.498, 19.826], [2.946, 2.234, 18.03], [2.13, 10.123, 17.268], [1.241, 7.781, 14.407], [4.914, 3.266, 19.209], [3.737, 1.717, 19.769], [4.586, 5.98, 18.25], [6.384, 0.539, 15.304], [7.82, 9.998, 15.299], [6.05, 4.214, 12.93], [10.23, 1.99, 15.986], [3.881, 5.016, 14.582]]}, "structure_after_r2SCAN": {"cell_angstrom": [10.5, 10.5, 29.0], "elements": "O O O O Si O O Si O O O Si O O Si O O Si O O O O O O O O O O Si O Si O Si O O Si O Si O O O O Si O Si O O Si O O Si Si Si O O Si O O O O O Si Si O Si Si O Si Si Si O O O O O O O O O O Hf Hf Hf Hf Hf O Hf O O Hf Hf O O O O O O O O Hf O O O Hf Hf O Hf O O Hf Hf O Hf O O Hf O O O O O O Hf O O Hf Hf Hf O O Hf Hf Hf O Hf O O O O O O O O O Ti O Ge Ge Ge O O Ge Ge O O O O O O O O Ti O Ge O O O O", "tags": "010000101011000010001100101101100111011101101010101010001111111000110110212121212221211122121222221122121221111222212111122112112111222211111221111111111111111111111111", "positions_angstrom": [[1.927, 1.31, 7.66], [8.266, 8.919, 12.145], [3.949, 4.829, 5.889], [0.362, 1.265, 5.539], [1.901, 1.433, 6.027], [4.692, 8.739, 5.405], [7.262, 6.486, 12.373], [2.369, 4.428, 6.019], [2.768, 3.274, 10.471], [0.579, 6.617, 7.463], [3.484, 8.498, 12.374], [6.089, 5.514, 11.799], [9.398, 4.539, 7.24], [5.057, 4.369, 8.09], [8.849, 8.543, 6.085], [2.846, 0.21, 5.513], [1.096, 9.591, 12.33], [0.757, 1.27, 8.777], [10.086, 7.746, 5.363], [2.122, 8.178, 5.884], [9.605, 0.697, 11.718], [9.907, 6.76, 11.954], [7.41, 8.107, 5.452], [7.438, 3.297, 8.465], [5.584, 2.576, 10.072], [5.612, 6.641, 6.698], [4.51, 8.194, 9.809], [2.221, 6.943, 10.775], [5.364, 5.053, 6.659], [1.62, 1.648, 12.069], [3.121, 2.243, 11.72], [6.166, 9.104, 7.523], [8.04, 3.655, 6.988], [1.031, 4.876, 11.695], [0.438, 5.163, 9.576], [9.134, 8.244, 9.245], [9.86, 1.13, 7.972], [0.702, 0.415, 11.525], [3.714, 3.107, 12.892], [0.469, 2.687, 9.62], [2.357, 2.89, 5.466], [8.731, 9.762, 9.728], [8.41, 7.356, 11.676], [6.804, 4.389, 6.178], [1.241, 3.85, 10.473], [1.598, 4.3, 7.474], [4.15, 1.016, 11.399], [5.981, 8.136, 6.215], [6.937, 0.602, 11.331], [1.528, 5.65, 5.264], [5.551, 1.051, 10.566], [9.491, 1.085, 6.385], [6.114, 3.829, 9.24], [8.904, 10.156, 5.933], [3.611, 9.394, 7.711], [0.962, 7.053, 5.946], [7.118, 2.627, 14.99], [0.068, 7.7, 9.769], [8.086, 7.299, 10.065], [1.046, 0.192, 9.934], [6.488, 4.955, 10.323], [8.349, 10.266, 11.231], [3.718, 7.5, 11.1], [8.875, 8.168, 7.659], [4.966, 9.235, 8.602], [0.256, 5.11, 7.978], [4.695, 6.308, 11.595], [0.635, 6.474, 10.861], [3.306, 9.262, 6.111], [2.271, 9.06, 13.317], [5.386, 0.108, 9.298], [8.444, 2.309, 6.165], [2.832, 7.26, 23.295], [0.735, 1.84, 18.073], [2.828, 2.01, 23.298], [6.323, 8.607, 19.548], [6.33, 9.7, 23.354], [6.365, 7.077, 15.196], [4.577, 2.05, 21.344], [4.071, 8.055, 15.674], [9.831, 5.888, 21.824], [4.58, 3.303, 22.928], [1.081, 8.552, 22.926], [0.972, 3.17, 19.516], [8.079, 8.552, 22.925], [5.07, 1.224, 14.434], [0.965, 10.187, 18.611], [9.796, 0.669, 19.702], [8.079, 2.052, 21.343], [1.08, 3.302, 22.926], [8.746, 3.206, 16.031], [2.831, 9.7, 23.357], [7.901, 9.256, 17.711], [1.082, 4.774, 21.538], [1.076, 2.051, 21.342], [2.83, 4.451, 23.355], [9.829, 7.256, 23.296], [8.077, 7.302, 21.341], [2.981, 5.739, 16.466], [1.724, 1.944, 16.34], [6.328, 7.259, 23.296], [9.83, 4.448, 23.349], [5.473, 4.715, 16.165], [2.832, 0.638, 21.829], [3.999, 9.948, 15.905], [6.33, 2.01, 23.298], [6.33, 5.889, 21.825], [7.938, 3.641, 17.872], [0.721, 7.211, 17.006], [8.4, 2.066, 19.24], [3.38, 4.805, 18.221], [8.08, 10.025, 21.538], [6.33, 0.639, 21.828], [9.831, 9.696, 23.349], [6.331, 4.45, 23.352], [0.951, 6.956, 18.956], [4.578, 7.3, 21.339], [9.617, 3.454, 19.849], [2.949, 3.581, 20.052], [2.299, 8.624, 19.04], [10.548, 10.055, 16.744], [4.58, 4.773, 21.538], [4.58, 8.551, 22.926], [1.302, 4.819, 18.406], [0.782, 5.462, 14.747], [8.081, 3.303, 22.926], [6.516, 5.034, 18.056], [8.268, 7.617, 19.232], [4.58, 10.023, 21.539], [2.787, 0.877, 19.692], [5.034, 3.478, 14.282], [4.281, 7.88, 19.278], [9.832, 0.638, 21.826], [1.084, 10.025, 21.539], [2.83, 5.888, 21.825], [8.08, 4.775, 21.537], [6.682, 6.021, 19.734], [8.432, 1.351, 17.232], [9.707, 6.218, 19.703], [4.544, 9.466, 18.047], [7.868, 6.585, 17.465], [9.83, 2.006, 23.298], [1.079, 7.299, 21.341], [2.772, 3.298, 15.195], [6.26, 10.032, 18.371], [8.523, 5.014, 15.375], [4.742, 6.415, 15.758], [7.966, 6.625, 15.662], [2.427, 4.988, 14.943], [2.821, 10.218, 14.294], [2.953, 6.258, 19.652], [8.862, 10.248, 16.584], [0.452, 7.135, 15.305], [5.882, 10.763, 16.586], [9.265, 7.666, 15.093], [10.144, 8.619, 19.096], [6.418, 1.003, 19.512], [3.152, 2.766, 17.696], [2.46, 10.666, 16.935], [1.556, 7.915, 14.225], [5.175, 3.758, 18.837], [4.003, 2.274, 19.41], [4.848, 6.496, 17.869], [6.643, 0.94, 15.136], [8.072, 10.411, 14.986], [6.073, 4.326, 12.899], [10.496, 2.518, 15.559], [3.987, 5.51, 14.235]]}, "run_times": ["melt and quench of 2 cells with the learned potential PET-MAD, 64 runs (168 atoms): 2,478 to 6,967 s each on 4 vCPUs (AMD EPYC, Intel Xeon).", "r²SCAN relaxation, 127 runs (168 atoms): 91 to 1,007 s each on 16 vCPUs (AMD EPYC, Intel Xeon).", "HSE06 single point, 4 runs (168 atoms): 656 to 1,028 s each on 16 vCPUs (AMD EPYC, Intel Xeon)."]}